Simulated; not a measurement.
{"material": "amorphous B₄₁Al₄₀Si₁₉ oxide", "nominal_atomic_percent": {"Al": 15.41, "B": 15.8, "O": 61.46, "Si": 7.32}, "how_its_cells_were_made": "The learned potential PET-MAD-S 1.6 cooled 6 melts of about 100 atoms (starting temperature 3300 to 4000 K) at 91 to 110 K/ps, with its pressure corrected to DFT's, to 45% of their starting temperature, and then to 300 K in a few ps. VASP, in r²SCAN+rVV10 without spin, then relaxed each glass's atoms and volume at 0 K. Springs kept the hot anions from pairing. So fast a quench leaves more disorder than a real glass has, and the composition may really crystallise or unmix.", "cell": "Number 4 of 6. One cell's values scatter about the glass's.", "atoms_in_the_cell": {"Al": 15, "B": 17, "O": 62, "Si": 7}, "structure": {"method": "A learned potential's quench, last relaxed in r²SCAN+rVV10 by our DFT code.", "cubic_cell_side_angstrom": 10.626, "positions_angstrom": {"Al": [[3.91, 0.27, 7.53], [8.24, 6.83, 8.4], [5.36, 4.7, 8.35], [9.45, 1.52, 3.46], [4.08, 6.87, 2.81], [9.48, 9.57, 7.43], [4.7, 6.3, 5.91], [1.03, 0.54, 9.43], [7.9, 4.28, 7.49], [6.27, 1.29, 2.7], [2.19, 4.73, 1.61], [10.57, 2.43, 1.08], [10.37, 5.6, 5.92], [8.97, 2.02, 8.78], [10.25, 6.43, 0.55]], "B": [[4.7, 0.67, 0.38], [8.32, 4.64, 10.24], [10.14, 8.66, 9.61], [5.6, 2.26, 7.02], [8.22, 0.63, 10.42], [2.68, 9.18, 2.84], [5.02, 7.33, 10.56], [5.01, 0.79, 5.16], [4.16, 3.26, 0.0], [9.2, 1.68, 6.38], [0.9, 3.22, 9.25], [7.24, 3.95, 1.99], [0.76, 8.33, 6.05], [3.34, 9.67, 9.54], [1.2, 0.44, 1.74], [2.67, 7.95, 4.93], [8.07, 9.82, 3.19]], "O": [[9.64, 8.0, 8.49], [9.58, 1.54, 5.12], [6.25, 3.44, 7.37], [8.87, 2.87, 7.0], [2.36, 6.3, 8.83], [2.53, 8.56, 9.9], [2.94, 5.61, 2.83], [3.76, 8.55, 2.39], [7.52, 4.7, 3.11], [4.98, 7.07, 9.23], [1.45, 6.19, 0.55], [0.36, 3.66, 10.41], [5.92, 8.19, 0.47], [10.39, 9.97, 9.23], [5.92, 1.66, 5.83], [5.3, 7.68, 6.72], [1.97, 3.73, 8.57], [9.17, 0.69, 7.34], [4.63, 1.95, 0.1], [5.78, 6.59, 2.83], [3.96, 10.25, 0.01], [9.31, 3.01, 2.49], [7.15, 8.27, 8.57], [9.26, 1.51, 0.13], [3.75, 7.16, 4.68], [5.13, 0.73, 3.83], [8.93, 5.91, 10.01], [4.79, 4.14, 9.82], [9.01, 5.67, 7.06], [9.12, 9.27, 3.84], [9.87, 5.73, 2.06], [2.04, 7.83, 6.13], [0.38, 9.46, 6.56], [2.09, 10.17, 2.1], [2.08, 8.8, 4.04], [7.09, 9.07, 2.63], [5.99, 5.42, 5.18], [3.94, 6.76, 0.58], [3.95, 5.14, 7.19], [4.62, 1.82, 7.83], [6.88, 5.6, 8.27], [7.57, 1.0, 9.31], [8.35, 8.81, 6.28], [10.31, 8.14, 0.19], [1.24, 1.07, 0.49], [8.44, 3.73, 9.2], [7.66, 4.41, 0.75], [10.15, 4.65, 4.51], [5.77, 0.24, 1.27], [8.01, 6.9, 4.38], [7.95, 0.59, 3.08], [0.89, 3.73, 2.27], [2.56, 0.03, 8.7], [0.17, 0.99, 2.47], [10.41, 7.42, 5.4], [4.07, 0.07, 5.84], [3.1, 3.59, 0.73], [4.55, 9.47, 8.46], [6.5, 2.84, 2.09], [8.0, 10.04, 0.44], [1.28, 5.28, 6.62], [0.32, 2.03, 8.73]], "Si": [[2.57, 6.99, 10.26], [8.88, 8.1, 4.98], [5.61, 8.18, 8.17], [6.65, 9.44, 1.11], [6.79, 5.93, 3.87], [10.15, 4.42, 2.94], [2.35, 5.1, 7.77]]}}, "density": {"method": "The volume that VASP's r²SCAN+rVV10 gave after the learned potential's quench.", "known_error": "It was 4% from the measured density (root mean square) in 45 oxide glasses and dense films.", "g_per_cm3": 2.46}, "thermal_conductivity": {"method": "Calculated by the harmonic theory of Allen and Feldman, in r²SCAN+rVV10 without spin, by our plane-wave PAW DFT code. That relaxed the cell's atoms again at its volume, to 0.003 eV/Å, and found its force constants by perturbation theory, at 500 eV and Γ. They were interpolated to 4×4×4 wavevectors, with the long-ranged forces of the Born charges. A mode's diffusivity sums its couplings to the others by the heat flux, and we gave that sum's delta function a Gaussian's standard deviation of 1.7 meV, which is four spacings of the lower half of the modes. The modes have Bose–Einstein statistics, and the structure is frozen at every temperature. Anharmonicity, the long free paths of sound waves, any electrons' heat and a film's interfaces are left out.", "known_error": "It usually reads low, and it failed its check on films. For about 55 bulk oxide glasses at room temperature, it gave a median 0.8 of the measured value, and 0.65 to 1.1 for eight in ten. About a quarter of those were measured as diffusivities, which we multiplied by our own heat capacities. For 19 oxide and nitride films the median was 0.8 too, but that range was 0.5 to 1.6, and it predicted the changes between one laboratory's films no better than assuming none. In–Zn and In–Ga–Zn oxides read 0.45 to 0.75, and no oxide of Hf or Zr could be checked. Other temperatures are nearly unchecked, and the cold values can be much lower still, as Si₃N₄'s was at 100 K.", "at_300_k_w_per_m_k": 0.907, "along_x_y_and_z_at_300_k_w_per_m_k": [0.831, 0.99, 0.899], "by_temperature_w_per_m_k": {"100 K": 0.419, "150 K": 0.602, "200 K": 0.735, "250 K": 0.833, "300 K": 0.907, "400 K": 1.01, "500 K": 1.07, "600 K": 1.11}}, "dielectric_response": {"method": "Perturbation theory in r²SCAN+rVV10 by our DFT code, on a shifted 2×2×2 mesh, with the ions' part from the harmonic modes at Γ. One soft mode can dominate that part in a cell.", "known_error": "These weren't themselves checked against measurements. In 356 oxide cells both constants were a median 2% above those of a method in VASP, whose static constant erred by about 25% against measured oxides. That one was 1.6 to 1.8 times too high for five of nine films with much La or Zr, and only 0.4 to 0.6 of the four highest measured constants, those of Nb₂O₅, SrTa₂O₆, LaLuO₃ and a bismuth borate.", "electronic_dielectric_constant": 2.42, "static_dielectric_constant": 5.22, "mean_born_charges_e": {"Al": 2.79, "B": 2.24, "O": -1.66, "Si": 3.27}}, "run_times": ["r²SCAN+rVV10 relaxation, perturbation theory with a field and Allen–Feldman sums in our DFT code (101 atoms): 347 s on 16 vCPUs (Intel Xeon)."]}